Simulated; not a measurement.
{"formula": "CsH3", "space_group": "Cmcm", "property": "electric field gradients and quadrupole couplings", "method": {"name": "r²SCAN", "program": "dft", "known_error": "In our tests on 74 crystals, 83 quadrupole couplings of various elements lay typically 10% from the measured ones, and within 25% four times in five, though small ones can be far off."}, "notes": ["The gradients are for atoms at rest. Vzz is the tensor's principal value of largest size. A coupling is the size of eQVzz/h, for the isotope's tabulated quadrupole moment Q (Stone, IAEA, INDC(NDS)-0833, 2021). A site's number counts its element's sites in the structure's order.", "Our tests had no ²H.", "The remaining notes are on the crystal's structure and ground state.", "The gap in r²SCAN is typically 20 to 30% too narrow, by our tests."], "caution": "Some of these results are doubtful; see the notes after them.", "structure": {"cell": {"a": 5.11, "b": 10.431, "c": 6.196}, "sites": [["Cs", "4c", 0, 0.1525, 0.25], ["H", "4c", 0, 0.8347, 0.25], ["H", "8g", 0.0739, 0.4411, 0.25]], "relaxed_in": "r²SCAN", "starting_structure": "a calculated one from the Alexandria database"}, "values": {"sites": {"Cs": {"Vzz_1e21_V_per_m2": -3.97, "asymmetry": 0.94, "Vzz_axis": "along c (towards a neighbouring H)", "isotope": "133Cs", "quadrupole_coupling_size_MHz": 0.329, "highest_NQR_line_MHz": 0.064}, "H1": {"Vzz_1e21_V_per_m2": 0.035, "asymmetry": 0.38, "isotope": "2H", "quadrupole_coupling_size_MHz": 0.0024, "highest_NQR_line_MHz": 0.002}, "H2": {"Vzz_1e21_V_per_m2": 2.92, "asymmetry": 0.02, "isotope": "2H", "quadrupole_coupling_size_MHz": 0.202, "highest_NQR_line_MHz": 0.152}}}, "ground_state": {"method": "r²SCAN", "program": "dft", "energy_above_hull_meV_per_atom": 19, "magnetic_order": "none"}, "notes_on_the_results": {"notes": ["Where the asymmetry is near 1, Vzz's sign and axis say little."]}, "run_times": {"this_property": ["r²SCAN single point with electric field gradients (8 atoms, 240 k-points): 7 s on 4 vCPUs (Intel Xeon)."]}}